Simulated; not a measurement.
{"formula": "Cd4BeSe5", "space_group": "I-4", "property": "point defect", "of": {"defect": "interstitial H"}, "method": {"name": "r²SCAN+rVV10 supercell at one k-point, searched from several starting structures in PBEsol, corrected for its size, and set against HSE06's band edges", "program": "VASP 6.6.1, with our DFT code for the band edges and the permittivity, and pydefect 0.10.1 for the correction", "known_error": "Hydrogen's levels were 0.07 eV from measured ones on average in eight semiconductors; formation energies were 0.5 eV off for Schottky and Frenkel pairs, nearly all in halides, and a like calculation of neutral oxygen vacancies was 0.8 eV off."}, "notes": ["Charges from +1 to −1 were calculated, in a supercell of 50 atoms whose images lie 11.0 Å apart. There, at one mean-value k-point, away from Γ, VASP relaxed twelve defect structures with PBEsol, and then, with r²SCAN+rVV10, the best at each charge that the defect held. A relaxation stops, often at its first step in the second functional, once it is predicted to gain under 4 meV more in the first or 8 meV in the second, and that gain is counted. One that runs out of steps may have up to 50 meV left. The size correction (after Kumagai and Oba) uses a static permittivity of 9.7 to 9.8 by axis.", "H₂ is taken as no richer than at 1000 K and 1 bar, and all else is at 0 K.", "Only its likeliest places were calculated, so a lower one may have been missed. Only the nearest neighbours are listed, so longer bonds may be left out.", "The remaining notes are on the crystal's structure and ground state.", "The gap in r²SCAN+rVV10 is typically 20 to 30% too narrow, by our tests."], "structure": {"cell": {"a": 9.291, "c": 5.929}, "sites": [["Cd", "8g", 0.1036, 0.2903, 0.4995], ["Be", "2a", 0, 0, 0], ["Se", "2c", 0, 0.5, 0.25], ["Se", "8g", 0.085, 0.8198, 0.7844]], "relaxed_in": "r²SCAN+rVV10", "starting_structure": "a calculated one, made by putting other elements into a structure from the Materials Project or the Crystallography Open Database and relaxing it with the learned potential PET-OMat"}, "values": {"host_band_gap_eV": 1.97, "stable_charges": [1, -1], "transition_levels": [{"charges": "+1/-1", "above_valence_band_eV": 1.55, "below_conduction_band_eV": 0.42}], "formation_energy_with_fermi_level_at_valence_band_top_eV": {"+1": 0.68, "-1": 3.79}, "formation_energy_with_fermi_level_in_mid_gap_eV": 1.67, "growth_for_these_energies": {"favours_the_defect": "most", "chemical_potentials_from_elements_at_0_K_eV": {"H": -0.71}, "in_equilibrium_with": ["H₂ gas at 1000 K and 1 bar"]}}, "ground_state": {"method": "r²SCAN+rVV10", "program": "our DFT code", "energy_above_hull_meV_per_atom": 15, "magnetic_order": "none"}, "notes_on_the_results": {"notes": ["Aligned by the mean electrostatic potential, HSE06's valence-band top lies 0.28 eV below r²SCAN+rVV10's, and its conduction-band bottom 0.22 eV above r²SCAN+rVV10's, whose gap is 1.47 eV with the supercell's settings. Unless it is said below, a deep level stays put while those edges move, so its depth changes by that edge's shift.", "The level (+1/−1) takes more than one electron at once (negative U), and there the charge 0 lies 0.40 eV higher by a hydrogen-like estimate.", "At a charge of +1, it has 1 Se at 1.49 Å. At a charge of −1, it has 3 Cd at 1.92 to 2.31 Å."]}, "run_times": {"this_property": ["Our DFT code, r²SCAN single point, 2 runs (10 atoms): 8 s (32 k-points) and 23 s (160 k-points) on 4 vCPUs (AMD EPYC).", "Our DFT code, r²SCAN single point with band energies, 2 runs (10 atoms, 32 k-points): 9 s (bands at 3 k-points) and 19 s (bands at 42 k-points) on 4 vCPUs (AMD EPYC).", "Our DFT code, HSE06 single point (10 atoms, 45 k-points): 55 s on 16 vCPUs (AMD EPYC).", "Our DFT code, r²SCAN single point with band energies (10 atoms, 5×5×5 k-mesh, bands at 4 k-points): 18 s on 4 vCPUs (AMD EPYC).", "Our DFT code, r²SCAN DFPT Γ-point phonons, permittivity and Born charges with their ground state (10 atoms, 81 k-points, 192-point k-mesh for the density and further k-points of its own for the field's response): 1.8 min on 16 vCPUs (AMD EPYC).", "pydefect, finite-size charge corrections, 16 runs: 1 to 3 s each on 4 vCPUs (AMD EPYC), summing to 28 s.", "Its runs, timed or not, include those on the perfect crystal, and any on an element, but not those behind its hull of competing phases."]}}